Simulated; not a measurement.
{"formula": "K2MnAuBr6", "space_group": "I4/m", "property": "relaxed structure and formation energy", "method": {"name": "r²SCAN+U+rVV10 (U = 1.7 eV on Mn)", "program": "dft", "known_error": "On oxides and halides with a U in our tests, it missed measured formation enthalpies by 0.03 eV per atom and volumes by 2% on average. Its competing phases and elements may have used any of our builds. Put on one zero, their energies agreed within 0.13 meV per atom in nine of ten, but about one magnetic run in fifty ended in another state."}, "notes": ["A learned potential took the relaxation's first steps, and DFT finished it. No distortion of lower symmetry was looked for, except any that an order of spins or orbitals brings, so the crystal may be unstable against one.", "The values with spin–orbit coupling rest on a further run, with no atom moved and the spins started along c. All the others leave it out.", "The hull is built from a list of measured and predicted phases of these elements, in the same method. Most of those were relaxed by a learned potential and then loosely by DFT, which in a few left the potential's cell as it was.", "The energies of the metals with a U, and of O₂, F₂ and Cl₂, each have a shift that is fitted to measured formation enthalpies.", "A label such as Br1 counts that element's sites, in the structure's order.", "The formation energy is relative to bcc K, Mn's fitted energy, fcc Au and solid Br₂.", "Our list of phases has no other structure of this formula, so none was compared.", "r²SCAN+U+rVV10 can choose the wrong magnetic order, or give one to a crystal that really has none."], "caution": "Some of these results are doubtful; see the notes after them.", "values": {"formation_energy_eV_per_atom": -1.187, "energy_above_hull_meV_per_atom": 68, "band_gap_eV": 0.39, "gap_is_direct": false, "least_direct_gap_eV": 0.56, "density_g_per_cm3": 4.52, "volume_Å3_per_atom": 29.73, "magnetic_order": "ferrimagnetic", "kind_of_order_is_decided_in_this_method": false, "net_moment_μB_per_formula_unit": 4.0, "formation_energy_with_spin_orbit_eV_per_atom": -1.181, "band_gap_with_spin_orbit_eV": 0.41, "dimensions_of_bonding": 3, "is_polar": false, "nearest_neighbours_Å": {"Au–Br": 2.58, "Mn–Br": 2.58, "K–Br": 3.43}, "neighbours": {"K": "8 Br (4 at 3.43 and 4 at 3.61 Å) [4 more Br at 4.32 Å]", "Mn": "6 Br (2 at 2.58 and 4 at 2.68 Å) [MnBr₆ octahedron]", "Au": "6 Br (4 at 2.58 and 2 at 3.18 Å) [AuBr₄ square]", "Br1": "1 Mn at 2.58 Å, 1 Au at 3.18 Å (Mn–Br–Au 180°) and 4 K at 3.61 Å", "Br2": "1 Au at 2.58 Å, 1 Mn at 2.68 Å (Au–Br–Mn 150°) and 2 K at 3.43 Å"}, "lowest_mixture_of_other_formulas": [{"formula": "KAuBr3", "space_group": "P2_1/c", "share_of_atoms": 0.5, "formation_energy_eV_per_atom": -0.938, "structure_is_by_analogy": true}, {"formula": "KMnBr3", "space_group": "Pnma", "share_of_atoms": 0.5, "formation_energy_eV_per_atom": -1.572, "structure_is_from": "the Materials Project"}], "energy_above_that_mixture_meV_per_atom": 68}, "structure": {"cell": {"a": 7.188, "c": 11.51}, "sites": [["K", "4d", 0, 0.5, 0.25], ["Mn", "2a", 0, 0, 0], ["Au", "2b", 0, 0, 0.5], ["Br", "4e", 0, 0, 0.2239], ["Br", "8h", 0.1881, 0.3227, 0]], "relaxed_in": "r²SCAN+U+rVV10 (U = 1.7 eV on Mn)", "before_relaxation": {"source": "a calculated one from the Alexandria database", "space_group": "P-1", "cell": {"a": 7.162, "b": 7.188, "c": 8.258, "alpha": 94.08, "beta": 112.91, "gamma": 117.48}, "sites": [["K", "2i", 0.4981, 0.2797, 0.7653], ["Mn", "1a", 0, 0, 0], ["Au", "1g", 0, 0.5, 0.5], ["Br", "2i", 0.0311, 0.2858, 0.8497], ["Br", "2i", 0.1081, 0.2737, 0.3658], ["Br", "2i", 0.4334, 0.171, 0.1466]]}}, "notes_on_the_results": {"notes": ["The crystal's relaxation moved far from the starting structure.", "The crystal's relaxation began in space group P-1 with 10 atoms in the primitive cell, and ended within 0.03 Å of the higher symmetry of space group I4/m.", "Through its 6 Br, Mn shares corners with 6 Au. Through its 6 Br, Au shares corners with 6 Mn. That count leaves out K.", "The magnetic order is undecided, since the lowest states are too close to rank with confidence.", "The gap depends on the order: in r²SCAN+U+rVV10 and on the same k-points, another state, with opposed spins and no net moment, has a gap that is 0.15 eV wider.", "Occupations of the d shells' natural orbitals, out of 1 for each spin, with U = 1.7 eV on Mn: Mn, majority 1.00 × 3, 0.97 × 2 and minority 0.13, 0.11, 0.03 × 3.", "The electrons with a U may settle in several states, and this is the lowest that a search found in this cell.", "The band gap is indirect, from a point near k = (0.18, 0.01, 0) to a point near k = (0.5, 0, 0.1). At their nearest, the two edges' k-points lie 0.29 Å⁻¹ apart. Both edges of the gap belong to the majority spin. The least direct gap within one spin lies at a point near k = (0.45, 0, 0.02). Here k is in the reciprocal axes of the conventional cell.", "The crystal has moments on Au, which has no U, and in our tests on such compounds the gap in r²SCAN+U+rVV10 was typically a third of HSE06's."]}, "run_times": {"relaxation_and_ground_state": ["The learned potential PET-OMat, first guess at the structure, which DFT may not use (10 atoms): 9 s on 4 vCPUs (Intel Xeon).", "r²SCAN+U+rVV10 single point, 14 runs (spin-polarised): from 9 s (10 atoms, 36 k-points) to 44 s (20 atoms, 40 k-points, light settings) on 16 vCPUs, summing to 4.3 min.", "r²SCAN+U+rVV10 single point, 2 runs (10 atoms, 3×3×3 k-mesh, spin-polarised, light settings): 17 to 23 s each on 4 vCPUs (Intel Xeon).", "r²SCAN+U+rVV10 search for the lowest filling of the orbitals, 2 runs (10 atoms, spin-polarised, light settings): 40 s (12 k-points) and 47 s (8 k-points) on 4 vCPUs (Intel Xeon).", "r²SCAN+U+rVV10 relaxation, 7 runs (spin-polarised): from 23 s (10 atoms, 4×4×4 k-mesh, 2 steps) to 67 s (20 atoms, 90 k-points, 2 steps) on 16 vCPUs, summing to 4.6 min.", "r²SCAN+U+rVV10 single point (10 atoms, 4×4×4 k-mesh, spin-polarised, light settings): 8 s on 16 vCPUs (AMD EPYC).", "r²SCAN+U+rVV10 single point with band energies, 5 runs (10 atoms, spin-polarised): from 9 s (48 k-points, bands at 15 k-points) to 42 s (180 k-points, bands at 104 k-points) on 16 vCPUs, summing to 94 s.", "r²SCAN+U+rVV10+SOC single point with band energies (10 atoms, 48 k-points, bands at 15 k-points): 42 s on 16 vCPUs (Intel Xeon).", "Together these used 3.2 vCPU-hours."]}}